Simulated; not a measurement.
{"formula": "V3Ga", "space_group": "Pm-3n", "property": "sound speeds, the Debye temperature, and rough estimates of the thermal conductivity", "method": {"name": "Christoffel's equation for sound, starting from the crystal as relaxed in RPBE", "program": "dft", "run_in": "RPBE", "by_quantity": ["Debye temperature, longitudinal speed of sound, transverse speed of sound: RPBE, from the elastic constants"], "in_general": "The elastic constants, from strained cells in the ground state's own method, give the speeds and the Debye temperature. Cahill's model gives the conductivity of a glass, and Slack's formula a rough one for the crystal, with no scattering calculated and the anharmonicity guessed from Poisson's ratio. In our test on 51 measured crystals, with r²SCAN's elastic constants, Slack's was typically off by a factor of 2.6, either way. The ground state's own program gives the stresses. Our own scripts fit the elastic constants to them, and apply the published formulas."}, "values": {"longitudinal_sound_speed_of_a_polycrystal_in_km/s": 5.67, "shear_sound_speed_of_a_polycrystal_in_km/s": 2.46, "Debye_mean_of_the_sound_speeds_in_km/s": 2.73, "highest_sound_speed_in_any_direction_in_km/s": 6.21, "lowest_sound_speed_in_any_direction_in_km/s": 2.01, "acoustic_impedance_of_a_polycrystal_in_MRayl": 37.3, "Debye_temperature_from_the_elastic_constants_in_K": 337, "least_lattice_thermal_conductivity_at_300_K_by_Cahill's_model_in_W/(m_K)": 0.89, "lattice_thermal_conductivity_at_300_K_by_Slack's_formula_in_W/(m_K)": null}, "structure": {"cell": {"a": 4.825}, "sites": [["V", "6c", 0.25, 0, 0.5], ["Ga", "2a", 0, 0, 0]], "relaxed_in": "RPBE", "starting_structure": "a calculated one from the Materials Project"}, "notes_on_the_results": {"notes": ["Sound, from the elastic constants by the DFT code's RPBE: in a polycrystal 5.67 km/s lengthwise and 2.46 in shear, from a bulk modulus of 158 GPa, a shear modulus of 40.0 GPa and a density of 6.58 g/cm³. Its acoustic impedance is 37.3 MRayl.", "The three waves' speeds in km/s are 6.21, 2.01 and 2.01 along a. Over all directions they range from 2.01 to 6.21.", "Debye temperature: 337 K, from a mean speed of 2.73 km/s, which is over the single crystal's directions and weights the slowest waves most.", "Cahill's model gives 0.89 W/(m K) at 300 K for the conductivity that its lattice would have as a glass, which is roughly the least that it could have.", "In RPBE it is a metal, whose electrons carry and scatter heat, so Slack's estimate is left out."]}, "run_times": {"this_calculation": ["RPBE relaxation in a fixed cell for the elastic constants, 3 runs (8 atoms, 14×14×14 k-mesh, spin-polarised): from 10 s (1 step) to 2.1 min (5 steps) on 16 vCPUs (AMD EPYC), summing to 4.2 min."]}}